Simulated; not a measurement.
{"formula": "SnS", "space_group": "Pnma", "property": "relaxed structure and ground state", "method": {"name": "BEEF-vdW", "program": "VASP 6.6.1", "in_general": "The crystal is relaxed with density functional theory in VASP, a plane-wave PAW code, using BEEF-vdW, a nonlocal van der Waals functional that was trained on molecules, solids and surfaces, with spin. DFT starts from a learned potential's guess (PET-MAD or PET-OMat) where that lies near the starting structure, and from the starting structure too where the guess goes far. A few collinear magnetic orders are tried wherever a moment survives, and the relaxation keeps the starting symmetry unless such an order lowers it. All this is at 0 K, for perfectly ordered crystals, without zero-point energy, spin–orbit coupling or a Hubbard U. VASP gives the energies, forces and stresses, and our own optimiser moves the atoms and the cell, with the stress corrected for the finite cutoff."}, "values": {"volume_Å3_per_atom": 27.11, "density_g_per_cm3": 4.62, "formation_energy_eV_per_atom": -0.503, "band_gap_eV": 1.27, "least_direct_gap_eV": 1.48, "magnetic_order": "none"}, "structure": {"cell": {"a": 11.721, "b": 4.036, "c": 4.585}, "sites": [["Sn", "4c", 0.1247, 0.25, 0.1439], ["S", "4c", 0.3472, 0.25, 0.0249]], "relaxed_in": "BEEF-vdW", "starting_structure": "a measured one from the Crystallography Open Database", "before_relaxation": {"space_group": "Pnma", "cell": {"a": 11.2, "b": 3.987, "c": 4.334}, "sites": [["Sn", "4c", 0.1194, 0.25, 0.1198], ["S", "4c", 0.3508, 0.25, 0.0207]]}}, "measured": ["Measured at an unlisted temperature: a = 11.200 Å, b = 3.987 Å and c = 4.334 Å (Zeitschrift für Kristallographie 148, 295, 1978; COD 8104281). The relaxed volume is 12.1% larger. In the measured cell, the relaxed fractional coordinates put every atom within 0.12 Å of its measured place."], "notes_on_the_results": {"notes": ["Relaxed SnS: space group Pnma, 8 atoms in the primitive cell, 27.11 Å³ per atom, 4.62 g/cm³", "Neighbours: Sn has 3 S (1 at 2.66 and 2 at 2.69 Å) [SnS₃ trigonal pyramid]. S has 3 Sn (1 at 2.66 and 2 at 2.69 Å). The shortest Sn–Sn distance is 3.79 Å.", "The strongest bonds, judged by their lengths, form layers, and the shortest contact between those is Sn–S at 3.59 Å.", "Formation energy: −0.503 eV per atom, from grey Sn (space group Fd-3m) and orthorhombic S₈ (space group Fddd).", "Magnetism: no moments survive from a start with parallel spins.", "Band gap (BEEF-vdW): 1.27 eV, indirect, from a point near k = (0, 0, 0.46) to a point near k = (0, 0.36, 0). The least direct gap is 1.48 eV, at a point near k = (0, 0.34, 0). Here k is in the reciprocal axes of the conventional cell."]}, "run_times": {"this_calculation": ["VASP, BEEF-vdW single point (8 atoms, 24 k-points, spin-polarised, light settings): 51 s on 16 vCPUs (AMD EPYC).", "The learned potential PET-OMat, finite-difference Hessian to precondition DFT's relaxation, 2 runs (8 atoms): 10 to 13 s each on 4 vCPUs (Intel Xeon).", "VASP, BEEF-vdW relaxation, 2 runs (8 atoms): 2.9 min (24 k-points, 5 steps) and 3.0 min (100 k-points, 4 steps) on 16 vCPUs (AMD EPYC).", "VASP, BEEF-vdW single point with band energies (8 atoms, 50 k-points, bands at 171 k-points): 3.2 min on 16 vCPUs (AMD EPYC).", "Together these used 2.7 vCPU-hours."]}}